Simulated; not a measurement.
{"series": "infrared bands: recombinative desorption, as the site changes (reaction: H* + H* → H₂(g); crystal: Si; face: (001)-2×1; cover of the other sites: H)", "what_changes": "the site", "about": "These values are gathered from the members' own records, and the series may have further members that aren't given here. A pair of members is compared in the methods that have both. The methods disagree on it if two put it in opposite orders, each by more than any stated margin, and it's otherwise too close to tell if one is within that margin. Signs are counted likewise. A percentage is null where the mean size is within the margin. Agreement between methods doesn't show that they're right.", "quantities": [{"quantity": "the harmonic wavenumber of the mean A–H stretch of AH, after the step, in cm⁻¹", "methods_and_checks": ["Plane-wave PAW DFT on slabs in VASP 6.6.1, with each method's force constants at its own minimum, for the atoms around the named group alone. In the quantity's name, M stands for an added group's central atom, A for one of the face's own atoms other than C, N, O or a chalcogen, and Hal for a halogen. A mean is over r²SCAN+rVV10's modes of that motion, by our code's assignment, whatever their phase or intensity, so neither it nor a highest mode need be where a member's band peaks. The other methods' modes are matched to those. Anharmonicity, which these values lack, lowers a stretch of H by about 4%, or more if it's hydrogen-bonded. Against 31 measured bands of groups on semiconductors, r²SCAN+rVV10's wavenumbers (with anharmonicity for stretches of H, and otherwise harmonic) are a median 0.6% off, or 12 cm⁻¹, with 12 too high. 30 are within 6%, and the worst is 7% off. Of 23 differences of 20 cm⁻¹ or more between like bands, 23 have the right sign, and their median error is 30%. That passed our marks, which were a median of 2.5%, nine in ten within 6%, four signs in five, and differences to 50%."], "members": [{"member": "with both atoms from the first of two neighbouring top atoms that aren't dimerised (SiH–H and SiH–H)", "note": "Here it's the mean Si–H stretch of SiH on two Si.", "r²SCAN+rVV10": 2166.0, "rev-vdW-DF2": 2088.0, "PBEsol": 2091.0}, {"member": "with one atom from each of two neighbouring top atoms that aren't dimerised (SiH–H and SiH–H)", "note": "Here it's the mean Si–H stretch of SiH on three Si.", "r²SCAN+rVV10": 2153.0, "rev-vdW-DF2": 2081.0, "PBEsol": 2096.0}], "agreement": {"margin": 10.0, "all methods": {"on_each_member's_sign": {"agree": 2, "disagree": 0}, "on_each_pair's_order": {"agree": 0, "disagree": 0, "too_close_to_tell": 1}}, "rev-vdW-DF2 against r²SCAN+rVV10": {"on_each_member's_sign": {"agree": 2, "disagree": 0}, "on_each_pair's_order": {"agree": 0, "disagree": 0, "too_close_to_tell": 1}, "mean_difference": -75.0, "mean_absolute_difference_as_percent_of_the_mean_size": 3.5, "mean_absolute_difference_in_changes_between_members_as_percent_of_their_mean_size": 46.2}, "PBEsol against r²SCAN+rVV10": {"on_each_member's_sign": {"agree": 2, "disagree": 0}, "on_each_pair's_order": {"agree": 0, "disagree": 0, "too_close_to_tell": 1}, "mean_difference": -66.0, "mean_absolute_difference_as_percent_of_the_mean_size": 3.1, "mean_absolute_difference_in_changes_between_members_as_percent_of_their_mean_size": 138.5}}}]}